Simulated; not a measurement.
{"formula": "Sr2Cu2TeSF2", "space_group": "P4mm", "property": "electric field gradients and quadrupole couplings", "method": {"name": "r²SCAN", "program": "dft", "known_error": "In our tests on 74 crystals, 83 quadrupole couplings of various elements lay typically 10% from the measured ones, and within 25% four times in five, though small ones can be far off."}, "notes": ["The gradients are for atoms at rest. Vzz is the tensor's principal value of largest size. A coupling is the size of eQVzz/h, for the isotope's tabulated quadrupole moment Q (Stone, IAEA, INDC(NDS)-0833, 2021). A site's number counts its element's sites in the structure's order.", "Spin–orbit coupling is left out, which can move the gradients at and beside Te. In our tests it moved some heavy elements' by next to nothing, and Bi's in Bi₂Se₃ by over half.", "The remaining notes are on the crystal's structure and ground state.", "r²SCAN puts Cu's and Ag's filled d levels too high, so such a compound's gap is typically 0.6 to 1.1 eV too narrow, and can close.", "With spin–orbit coupling a gap in r²SCAN is usually too narrow, so it needn't be nearer the real one than the gap without."], "caution": "Some of these results are doubtful; see the notes after them.", "structure": {"cell": {"a": 4.077, "c": 9.024}, "sites": [["Sr", "1a", 0, 0, 0], ["Sr", "1b", 0.5, 0.5, 0.3121], ["Cu", "2c", 0.5, 0, 0.6976], ["Te", "1a", 0, 0, 0.5072], ["S", "1b", 0.5, 0.5, 0.8406], ["F", "2c", 0.5, 0, 0.1573]], "relaxed_in": "r²SCAN", "starting_structure": "a calculated one from the Open Quantum Materials Database"}, "values": {"sites": {"Sr1": {"Vzz_1e21_V_per_m2": 0.91, "asymmetry": 0.0, "isotope": "87Sr", "quadrupole_coupling_size_MHz": 6.74, "highest_NQR_line_MHz": 1.12}, "Sr2": {"Vzz_1e21_V_per_m2": 1.25, "asymmetry": 0.0, "isotope": "87Sr", "quadrupole_coupling_size_MHz": 9.19, "highest_NQR_line_MHz": 1.53}, "Cu": {"Vzz_1e21_V_per_m2": 1.21, "asymmetry": 0.96, "Vzz_axis": "at right angles to c", "isotope": "63Cu", "quadrupole_coupling_size_MHz": 6.43, "highest_NQR_line_MHz": 3.67}, "Te": {"Vzz_1e21_V_per_m2": 12.8, "asymmetry": 0.0}, "S": {"Vzz_1e21_V_per_m2": -3.28, "asymmetry": 0.0, "isotope": "33S", "quadrupole_coupling_size_MHz": 5.51, "highest_NQR_line_MHz": 2.75}, "F": {"Vzz_1e21_V_per_m2": 0.74, "asymmetry": 0.5}}}, "ground_state": {"method": "r²SCAN", "program": "dft", "energy_above_hull_meV_per_atom": 39, "magnetic_order": "none"}, "notes_on_the_results": {"notes": ["By Löwdin's projections, Cu's d orbitals hold 9.84 electrons, and dxy + dx²−y² − (dxz + dyz)/2 − dz² is 0.00, with z along the axis of Vzz. These counts move charge from anions to cations, so they compare only between sites with like neighbours, and to about 0.03 electron. A positive imbalance makes Vzz more positive, but uneven p orbitals, which aren't counted, often outweigh it.", "Where the asymmetry is near 1, Vzz's sign and axis say little."]}, "run_times": {"this_property": ["r²SCAN single point with electric field gradients (8 atoms, 256 k-points): 15 s on 4 vCPUs (AMD EPYC).", "r²SCAN single point (8 atoms, 256 k-points): 17 s on 4 vCPUs (AMD EPYC).", "Together these used 2.1 vCPU-minutes."]}}